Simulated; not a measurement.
{"formula": "RaCr2(P2O7)2", "space_group": "P-1", "property": "relaxed structure and formation energy", "method": {"name": "r²SCAN+U (U = 1 eV on Cr)", "program": "dft", "known_error": "On oxides and halides with a U in our tests, it missed measured formation enthalpies by 0.03 eV per atom and volumes by 1% on average."}, "notes": ["DFT took every step of the relaxation. No distortion of lower symmetry was looked for, except any that an order of spins or orbitals brings, so the crystal may be unstable against one.", "The values with spin–orbit coupling rest on a further run, with no atom moved and the spins started along c. All the others leave it out.", "The hull is built from a list of measured and predicted phases of these elements, in the same method. Most of those were relaxed by a learned potential and then loosely by DFT, which in a few left the potential's cell as it was.", "The energies of the metals with a U, and of O₂, F₂ and Cl₂, each have a shift that is fitted to measured formation enthalpies.", "A label such as P1 counts that element's sites, in the structure's order.", "The formation energy is relative to bcc Ra, Cr's fitted energy, black P (measured enthalpies usually start from red P or else from white P, which lies higher) and O₂'s fitted energy.", "Our list of phases has no other structure of this formula, so none was compared.", "Nearly all the compounds of Ra from which the hull is built are copies of like elements' compounds, so a missing competing phase is likelier than usual.", "Radium has no stable isotope, so this crystal is radioactive.", "In our tests on oxides, the gap in r²SCAN with a U missed measured ones by 0.5 eV on average, and was about as often too wide as too narrow.", "r²SCAN+U can choose the wrong magnetic order, or give one to a crystal that really has none."], "structure": {"cell": {"a": 6.19, "b": 6.234, "c": 7.88, "alpha": 96.83, "beta": 101.27, "gamma": 105.3}, "sites": [["Ra", "1a", 0, 0, 0], ["Cr", "2i", 0.376, 0.6889, 0.2287], ["P", "2i", 0.1814, 0.4636, 0.8051], ["P", "2i", 0.4873, 0.2459, 0.336], ["O", "2i", 0.0675, 0.6764, 0.268], ["O", "2i", 0.2198, 0.6356, 0.9709], ["O", "2i", 0.2544, 0.6077, 0.6591], ["O", "2i", 0.324, 0.3649, 0.2404], ["O", "2i", 0.3269, 0.302, 0.8319], ["O", "2i", 0.4346, 0.0167, 0.2195], ["O", "2i", 0.4727, 0.2359, 0.5222]], "relaxed_in": "r²SCAN+U (U = 1 eV on Cr)", "before_relaxation": {"source": "a guess, made by putting other elements into another crystal's structure, with its cell estimated from like compounds, by learned potentials and a fit to DFT's volumes", "space_group": "P-1", "cell": {"a": 6.202, "b": 6.227, "c": 7.918, "alpha": 96.58, "beta": 101.57, "gamma": 105.79}, "sites": [["Ra", "1a", 0, 0, 0], ["Cr", "2i", 0.3725, 0.6858, 0.2287], ["P", "2i", 0.1858, 0.4657, 0.8086], ["P", "2i", 0.4797, 0.2434, 0.3337], ["O", "2i", 0.0635, 0.6743, 0.2647], ["O", "2i", 0.222, 0.6375, 0.974], ["O", "2i", 0.2634, 0.614, 0.6681], ["O", "2i", 0.3155, 0.3584, 0.2333], ["O", "2i", 0.3299, 0.3044, 0.8339], ["O", "2i", 0.4212, 0.0116, 0.2225], ["O", "2i", 0.4741, 0.2462, 0.5216]]}}, "values": {"formation_energy_eV_per_atom": -2.652, "energy_above_hull_meV_per_atom": 0, "band_gap_eV": 3.59, "gap_is_direct": false, "least_direct_gap_eV": 3.61, "density_g_per_cm3": 3.98, "volume_Å3_per_atom": 13.47, "magnetic_order": "antiferromagnetic", "kind_of_order_is_decided_in_this_method": true, "net_moment_μB_per_formula_unit": 0.0, "formation_energy_with_spin_orbit_eV_per_atom": -2.651, "band_gap_with_spin_orbit_eV": 3.59, "dimensions_of_bonding": 3, "is_polar": false, "nearest_neighbours_Å": {"P–O": 1.49, "Cr–O": 1.94, "Ra–O": 2.81}, "neighbours": {"Ra": "10 O at 2.81 to 3.13 Å", "Cr": "6 O at 1.94 to 2.02 Å [CrO₆ octahedron, angles 85 to 95°]", "P1 and P2": "4 O at 1.49 to 1.61 Å", "O1, O2, O4, O5 and O6": "1 P at 1.51 to 1.54 Å, 1 Cr at 1.98 to 2.02 Å (P–O–Cr 130 to 142°) and 1 Ra at 2.81 to 3.13 Å", "O3": "2 P at 1.60 and 1.61 Å (125° apart)", "O7": "1 P at 1.49 Å and 1 Cr at 1.94 Å (P–O–Cr 149°)"}, "shortest_distances_of_other_pairs_Å": {"Ra–P": 3.45, "Ra–Cr": 3.74}, "lowest_mixture_of_other_formulas": [{"formula": "CrPO4", "space_group": "Imma", "share_of_atoms": 0.571, "formation_energy_eV_per_atom": -2.47, "structure_is_from": "the Materials Project"}, {"formula": "RaP2O6", "space_group": "P2_12_12_1", "share_of_atoms": 0.429, "formation_energy_eV_per_atom": -2.814, "structure_is_by_analogy": true}], "energy_above_that_mixture_meV_per_atom": -34}, "notes_on_the_results": {"notes": ["Through its 10 O, Ra shares faces with 2 Cr, edges with 4 P, and corners with 4 Cr and 2 P. Through its 6 O, Cr shares a face with 1 Ra, and corners with 2 Ra and 6 P. Through its 4 O, P1 shares an edge with 1 Ra, and corners with 1 Ra, 3 Cr and 1 P (P–O–P 125°). Through its 4 O, P2 shares an edge with 1 Ra, and corners with 3 Cr and 1 P (P–O–P 125°).", "The relaxed crystal is itself among the listed phases, one built by analogy with a form of BaCr₂P₄O₁₄.", "Occupations of the d shells' natural orbitals, out of 1 for each spin, with U = 1 eV on Cr: Cr, majority 0.98, 0.97 × 2, 0.27 × 2 and minority 0.22 × 2, 0.08 × 3.", "The band gap is indirect, from the zone-boundary point k = (0, 0.5, −0.5) to Γ. The least direct gap lies at Γ. Here k is in the reciprocal axes of the conventional cell."]}, "run_times": {"relaxation_and_ground_state": ["r²SCAN+U single point, 23 runs (spin-polarised): from 11 s (21 atoms, 45 k-points, light settings) to 1.8 min (21 atoms, 140 k-points) on 16 vCPUs, summing to 12 min.", "r²SCAN+U single point (21 atoms, 45 k-points, light settings): 72 s on 4 vCPUs (Intel Xeon).", "r²SCAN+U relaxation (21 atoms, 45 k-points, spin-polarised, 9 steps): 2.3 min on 16 vCPUs (Intel Xeon).", "r²SCAN+U single point with band energies, 3 runs (21 atoms, spin-polarised): from 47 s (30 k-points, bands at 14 k-points) to 5.0 min (140 k-points, bands at 158 k-points) on 16 vCPUs (Intel Xeon), summing to 8.0 min.", "r²SCAN+U+SOC single point with band energies (21 atoms, 30 k-points, bands at 14 k-points): 4.3 min on 16 vCPUs (Intel Xeon).", "Together these used 7.2 vCPU-hours."]}}